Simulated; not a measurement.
{"formula": "K3UTe4", "space_group": "P2/c", "property": "electric field gradients and quadrupole couplings", "method": {"name": "r²SCAN+rVV10", "program": "dft", "known_error": "In our tests on 74 crystals, none a known magnet or with a U, 83 quadrupole couplings lay typically 10% from the measured ones, but small ones can be far off, and in four salts with nearly degenerate d orbitals Fe's Mössbauer splittings were mostly 1.6 to 3 times too large."}, "notes": ["The gradients are for atoms at rest. Vzz is the tensor's principal value of largest size. A coupling is the size of eQVzz/h, for the isotope's tabulated quadrupole moment Q (Stone, IAEA, INDC(NDS)-0833, 2021). A site's number counts its element's sites in the structure's order.", "Spin–orbit coupling is left out, which can move the gradients at and beside U and Te. In our tests it moved some heavy elements' by next to nothing, and Bi's in Bi₂Se₃ by over half.", "The gradients are those of the magnetic state, whose order, uneven filling of the orbitals or slight distortion can give a site a gradient or an asymmetry that the structure's symmetry forbids. Where it makes a site's atoms differ, the largest is given. An NQR line leaves out the hyperfine field of that order, which would split it.", "The remaining notes are on the crystal's structure and ground state.", "A partly filled 5f shell has several states in r²SCAN, and a calculation can end in one that is up to 0.1 eV per atom above the lowest, with another gap and another ranking of the magnetic orders.", "The ground state's moments on uranium are the spins alone, without the orbital moments that spin–orbit coupling brings. The real moments on uranium, and their order, may be quite different, or they may vanish.", "With moments on an open 5f shell, the gap in r²SCAN+rVV10 was typically one to two thirds of HSE06's in our tests, both without spin–orbit coupling, which may narrow them.", "r²SCAN+rVV10 can choose the wrong magnetic order, or give one to a crystal that really has none."], "caution": "Some of these results are doubtful; see the notes after them.", "values": {"sites": {"K1": {"Vzz_1e21_V_per_m2": -2.2, "asymmetry": 0.14, "Vzz_axis": "towards a neighbouring Te", "isotope": "39K", "quadrupole_coupling_size_MHz": 3.21, "highest_NQR_line_MHz": 1.61}, "K2": {"Vzz_1e21_V_per_m2": 2.04, "asymmetry": 0.62, "Vzz_axis": "at 84° to its shortest bond (to Te)", "isotope": "39K", "quadrupole_coupling_size_MHz": 2.98, "highest_NQR_line_MHz": 1.58}, "K3": {"Vzz_1e21_V_per_m2": 0.68, "asymmetry": 0.87, "Vzz_axis": "at 52° to its shortest bond (to Te)", "isotope": "39K", "quadrupole_coupling_size_MHz": 0.993, "highest_NQR_line_MHz": 0.555}, "U": {"Vzz_1e21_V_per_m2": null}, "Te1": {"Vzz_1e21_V_per_m2": 5.38, "asymmetry": 0.83}, "Te2": {"Vzz_1e21_V_per_m2": -9.44, "asymmetry": 0.77}}}, "structure": {"cell": {"a": 8.537, "b": 9.658, "c": 7.936, "beta": 109.75}, "sites": [["K", "2e", 0, 0.1099, 0.25], ["K", "2e", 0, 0.6171, 0.25], ["K", "2f", 0.5, 0.8851, 0.25], ["U", "2f", 0.5, 0.3752, 0.25], ["Te", "4g", 0.2731, 0.1642, 0.033], ["Te", "4g", 0.2985, 0.3958, 0.5002]], "relaxed_in": "r²SCAN+rVV10", "starting_structure": "a calculated one from the Alexandria database"}, "ground_state": {"method": "r²SCAN+rVV10", "program": "dft", "energy_above_hull_meV_per_atom": 28, "magnetic_order": "antiferromagnetic"}, "notes_on_the_results": {"notes": ["In 10²¹ V/m², Vzz comes out as +5.43 (asymmetry 0.00) at U. That isn't given as a value, since the f shell may be partly filled, and this calculation can't be relied on for which of its orbitals are filled.", "Where the asymmetry is near 1, Vzz's sign and axis say little."]}, "run_times": {"this_property": ["r²SCAN+rVV10 single point with electric field gradients (32 atoms, 36 k-points, spin-polarised): 2.7 min on 16 vCPUs (Intel Xeon)."]}}